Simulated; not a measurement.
{"formula": "AuTe2I", "space_group": "Pmma", "property": "Seebeck coefficient against doping and temperature", "of": {"carriers": "holes"}, "method": {"name": "Boltzmann equation at a constant relaxation time, on r²SCAN's bands with spin–orbit coupling and without rVV10", "program": "The DFT code and BoltzTraP2 26.3.1", "known_error": "In our tests on six undoped semimetals at 300 K, it had the wrong sign in four, and missed the measured coefficients by 9 to 177 μV/K. In later tests with the DFT code on ScAs and WSi₂, whose bands overlap by over 1 eV, it had the right signs, and missed their small coefficients by up to 7 μV/K. Our only test on a doped crystal whose bands overlap by over 0.1 eV in r²SCAN was Cu₃SbSe₄, which is really a semiconductor, and there it missed measured coefficients by up to 340 μV/K. Our checks add no k-points between the lines that a note describes, so a value can occasionally be off by several times what they show, above all where many bands cross near an edge, as in a supercell."}, "notes": ["Each mass is that of one parabolic band with as many holes and the same conductivity or Seebeck coefficient. Those are of the holes alone, and count the undoped crystal's own among them.", "The values without an axis are for grains of all orientations side by side.", "While one sign of carrier conducts, the coefficient depends on how the relaxation time changes with energy, and not on its length. The second set of values has scattering in proportion to the density of states, which in doped crystals missed measurements by more, nearly always falling short, and sometimes had the wrong sign. Among undoped semimetals it had the measured sign in CoSi, NbP, NbAs, TaAs and ScAs, but on r²SCAN's bands not in Fe₂VAl.", "Doping only moves the Fermi level in the static crystal's bands, which is crude at 10²¹ per cm³. Phonon drag and polarons are left out, and whether the crystal can be so doped or so heated isn't calculated."], "caution": "Some of these results are doubtful; see the notes after them.", "values": {"net_doping_per_cm3": [1e+18, 1e+19, 1e+20, 1e+21], "seebeck_coefficient_microvolt_per_K": {"300 K": [1, 1, 8, 21], "600 K": [6, 7, 16, 42], "900 K": [10, 11, 21, 58]}, "seebeck_coefficient_with_scattering_by_density_of_states_microvolt_per_K": {"300 K": [41, 41, 39, -21], "600 K": [49, 49, 44, -21], "900 K": [46, 46, 41, -15]}, "seebeck_coefficient_by_axis_microvolt_per_K": {"a": {"300 K": [-45, -45, -53, 78], "600 K": [-66, -66, -68, 137], "900 K": [-50, -49, -38, 158]}, "b": {"300 K": [26, 26, 26, 17], "600 K": [46, 46, 46, 34], "900 K": [56, 57, 58, 50]}, "c": {"300 K": [-52, -51, -33, 21], "600 K": [-75, -74, -57, 41], "900 K": [-83, -82, -68, 48]}}, "conductivity_over_relaxation_time_1e18_per_ohm_m_s": {"300 K": [23, 23, 24, 52], "600 K": [26, 26, 26, 51], "900 K": [29, 29, 30, 50]}, "conductivity_over_relaxation_time_by_axis_1e18_per_ohm_m_s": {"a": {"300 K": [7.2, 7.1, 5.8, 8.2], "600 K": [6.8, 6.7, 5.8, 9.6], "900 K": [7.1, 7.0, 6.5, 11]}, "b": {"300 K": [47, 47, 52, 120], "600 K": [51, 51, 56, 120], "900 K": [57, 57, 61, 110]}, "c": {"300 K": [16, 16, 14, 28], "600 K": [20, 19, 17, 26], "900 K": [24, 23, 22, 25]}}, "undoped_seebeck_coefficient_microvolt_per_K": {"300 K": 1, "600 K": 6, "900 K": 10}, "undoped_seebeck_coefficient_with_scattering_by_density_of_states_microvolt_per_K": {"300 K": 41, "600 K": 49, "900 K": 46}, "undoped_seebeck_coefficient_by_axis_microvolt_per_K": {"a": {"300 K": -45, "600 K": -66, "900 K": -50}, "b": {"300 K": 26, "600 K": 46, "900 K": 56}, "c": {"300 K": -52, "600 K": -75, "900 K": -83}}, "undoped_conductivity_over_relaxation_time_1e18_per_ohm_m_s": {"300 K": 23, "600 K": 26, "900 K": 29}, "undoped_conductivity_over_relaxation_time_by_axis_1e18_per_ohm_m_s": {"a": {"300 K": 7.3, "600 K": 6.8, "900 K": 7.1}, "b": {"300 K": 47, "600 K": 51, "900 K": 57}, "c": {"300 K": 16, "600 K": 20, "900 K": 24}}, "undoped_carriers_of_each_sign_per_cm3": {"300 K": 1.2e+20, "600 K": 1.6e+20, "900 K": 2.3e+20}, "fermi_level_below_the_valence_band_top_eV": {"300 K": [0.21, 0.21, 0.24, 0.54], "600 K": [0.23, 0.23, 0.26, 0.52], "900 K": [0.24, 0.24, 0.27, 0.5]}, "conductivity_mass_in_electron_masses": {"300 K": [0.22, 0.22, 0.25, 0.54], "600 K": [0.27, 0.27, 0.29, 0.55], "900 K": [0.33, 0.33, 0.35, 0.58]}, "seebeck_mass_in_electron_masses": {"300 K": [0.38, 0.39, 0.4, 0.7], "600 K": [0.41, 0.41, 0.42, 0.72], "900 K": [0.47, 0.47, 0.48, 0.73]}, "highest_power_factor_over_relaxation_time_1e10_W_per_m_K2_s": {"300 K": 2.3, "600 K": 8.9, "900 K": 16}, "doping_at_that_power_factor_per_cm3": {"300 K": 1e+21, "600 K": 1e+21, "900 K": 1e+21}, "seebeck_coefficient_at_that_power_factor_microvolt_per_K": {"300 K": 21, "600 K": 42, "900 K": 58}, "overlap_of_these_bands_eV": 0.36}, "structure": {"cell": {"a": 12.763, "b": 4.075, "c": 4.764}, "sites": [["Au", "2a", 0, 0, 0], ["Te", "4j", 0.0811, 0.5, 0.3036], ["I", "2e", 0.25, 0, 0.7709]], "relaxed_in": "r²SCAN+rVV10", "starting_structure": "a measured one from the Crystallography Open Database"}, "ground_state": {"method": "r²SCAN+rVV10", "program": "dft", "energy_above_hull_meV_per_atom": 0, "magnetic_order": "none"}, "notes_on_the_results": {"notes": ["The undoped crystal's own electrons and holes change the coefficient by 10 μV/K or more up to 10²⁰ per cm³ at 300 K, up to 10²⁰ at 600 K and up to 10²⁰ at 900 K, and the second set's often at heavier doping and lower temperature too. Those values hang on the overlap, and on giving electrons and holes the same relaxation time. r²SCAN can close a real gap. HSE06 gives these bands no gap.", "The bands have an overlap of 0.36 eV, against an overlap of 0.30 eV without spin–orbit coupling. A narrow gap or an overlap can change much with the method, and these results with it.", "The sums count the calculated bands' states within 1.2 eV of the band edges, with BoltzTraP2's limit on the Fermi function's argument (fd._FD_XMAX) set to 60. For the second set, our script finds the mean squared velocity at each energy in bins of 0.005 meV, on up to eight randomly shifted k-meshes.", "BoltzTraP2 interpolated the bands from 1,834 k-points that symmetry leaves distinct, and misses further points near the edges by about 2 meV. The crystal's lattice planes lie up to 12.8 Å apart, so each k-point near a band edge was put on a line of 16 across the zone, at right angles to those planes. As a check, the sums were repeated with lines of half as many, and with a Fourier series that is smoother from one line to the next, and on a coarser mesh of the interpolated bands, each time with other random shifts. That changes the given tables of Seebeck coefficients and conductivities by 2% or less, with a coefficient's size taken as at least 86 μV/K and at most 500.", "If the real crystal has a gap, even HSE06 may leave it too narrow or closed, since the structure was relaxed without one, which can move the bonds that set it.", "The undoped values hang on the overlap, and the coefficient above all on the assumption that electrons and holes have the same relaxation time.", "The highest power factor is sought among the dopings of 10¹⁷ to 10²¹ per cm³ that give the coefficient the carriers' own sign, and leave the Fermi level within 0.5 eV of the overlap. At 300, 600 and 900 K it is still rising at one of those limits. At 300, 600 and 900 K its coefficient is under 100 μV/K in size, so the carriers' own conduction of heat would leave a poor thermoelectric.", "The remaining notes are on the crystal's structure and ground state.", "Spin–orbit coupling takes the ground state's density of states at the Fermi level from 0.08 to 0.11 per eV per atom."]}, "run_times": {"this_property": ["r²SCAN single point, 2 runs (8 atoms): 9 s (40 k-points) and 35 s (378 k-points) on 4 vCPUs (Intel Xeon).", "r²SCAN single point with band energies, 2 runs (8 atoms, 168 k-points): 13 s (bands at 516 k-points) and 22 s (bands at 183 k-points) on 16 vCPUs.", "r²SCAN single point with band energies (8 atoms, 168 k-points, bands at 11 k-points): 15 s on 4 vCPUs (Intel Xeon).", "r²SCAN+SOC single point with band energies, 4 runs (8 atoms, 200 k-points): from 21 s (bands at 44 k-points) to 61 s (bands at 253 k-points) on 16 vCPUs, summing to 2.6 min.", "r²SCAN+SOC single point with band energies, 5 runs (8 atoms, 200 k-points): from 53 s to 3.2 min (both of those: bands at 229 k-points) on 16 vCPUs (Intel Xeon), summing to 9.9 min.", "BoltzTraP2, band interpolation and Boltzmann transport, 4 runs (8 atoms, 10 bands): from 37 s (1,207 irreducible k-points) to 65 s (1,834 irreducible k-points) on 4 vCPUs (Intel Xeon), summing to 3.1 min.", "Together these used 3.8 vCPU-hours."]}}